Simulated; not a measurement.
{"formula": "LiDyO2", "space_group": "Pnma", "property": "Seebeck coefficient against doping and temperature", "of": {"carriers": "electrons"}, "method": {"name": "Boltzmann equation at a constant relaxation time, on HSE06's bands without spin–orbit coupling, as our own script fitted them to its levels and r²SCAN's", "program": "Our DFT code and BoltzTraP2 26.3.1", "known_error": "In our only tests with gaps over 1 eV in r²SCAN, on three oxides and TiCoSb, whose gaps reach 2.2 eV, it fell short of all 14 measured coefficients, typically by a third. Those tests were with spin–orbit coupling."}, "notes": ["BoltzTraP2 interpolated the bands from 187 k-points that symmetry leaves distinct, and misses further points near the edges by about 2 meV.", "Each mass is that of one parabolic band with as many electrons and the same conductivity or Seebeck coefficient.", "The values without an axis are for grains of all orientations side by side.", "While one sign of carrier conducts, the coefficient depends on how the relaxation time changes with energy, and not on its length. The second set of values has scattering in proportion to the density of states, which in doped crystals missed measurements by more, nearly always falling short, and sometimes had the wrong sign.", "Doping only moves the Fermi level in the static crystal's bands, which is crude at 10²¹ per cm³. Phonon drag and polarons are left out, and whether the crystal can be so doped or so heated isn't calculated.", "The remaining notes are on the crystal's structure and ground state.", "Dy is calculated as trivalent, with its 4f electrons held in the core, so their moment and levels are left out. Its PAW file is pslibrary's, regenerated with an added f projector that was set by agreement with VASP.", "The gap in r²SCAN is usually too narrow, but the 4f levels that are left out, above all Pr's and Tb's, can really lie inside a wide gap, and make the real one narrower still."], "caution": "Some of these results are doubtful; see the notes after them.", "values": {"net_doping_per_cm3": [1e+18, 1e+19, 1e+20, 1e+21], "seebeck_coefficient_microvolt_per_K": {"300 K": [-512, -320, -157, -46], "600 K": [-631, -434, -245, -94], "900 K": [-694, -496, -302, -135]}, "seebeck_coefficient_with_scattering_by_density_of_states_microvolt_per_K": {"300 K": [-410, -220, -78, -23], "600 K": [-540, -344, -167, -54], "900 K": [-613, -416, -227, -81]}, "seebeck_coefficient_by_axis_microvolt_per_K": {"a": {"300 K": [-459, -264, -83, -125], "600 K": [-569, -372, -192, -168], "900 K": [-693, -496, -315, -210]}, "b": {"300 K": [-519, -327, -167, -45], "600 K": [-639, -442, -252, -89], "900 K": [-695, -497, -302, -126]}, "c": {"300 K": [-527, -332, -160, -40], "600 K": [-631, -434, -242, -90], "900 K": [-692, -494, -300, -135]}}, "conductivity_over_relaxation_time_1e18_per_ohm_m_s": {"300 K": [0.036, 0.36, 3.2, 23], "600 K": [0.029, 0.29, 2.8, 23], "900 K": [0.026, 0.26, 2.5, 22]}, "conductivity_over_relaxation_time_by_axis_1e18_per_ohm_m_s": {"a": {"300 K": [0.016, 0.15, 0.97, 2.6], "600 K": [0.0074, 0.072, 0.59, 3.8], "900 K": [0.0055, 0.055, 0.51, 4.8]}, "b": {"300 K": [0.062, 0.61, 5.7, 47], "600 K": [0.054, 0.54, 5.3, 45], "900 K": [0.049, 0.49, 4.8, 42]}, "c": {"300 K": [0.031, 0.31, 3.0, 21], "600 K": [0.027, 0.27, 2.6, 20], "900 K": [0.023, 0.23, 2.3, 20]}}, "fermi_level_above_the_conduction_band_bottom_eV": {"300 K": [-0.08, -0.02, 0.06, 0.23], "600 K": [-0.24, -0.12, 0.01, 0.21], "900 K": [-0.42, -0.24, -0.05, 0.19]}, "conductivity_mass_in_electron_masses": {"300 K": [0.78, 0.79, 0.87, 1.2], "600 K": [0.96, 0.96, 1.0, 1.2], "900 K": [1.1, 1.1, 1.1, 1.3]}, "seebeck_mass_in_electron_masses": {"300 K": [1.2, 1.2, 1.4, 1.6], "600 K": [1.4, 1.5, 1.5, 1.7], "900 K": [1.6, 1.6, 1.6, 1.8]}, "highest_power_factor_over_relaxation_time_1e10_W_per_m_K2_s": {"300 K": 8.4, "600 K": 22, "900 K": 40}, "doping_at_that_power_factor_per_cm3": {"300 K": 2e+20, "600 K": 4e+20, "900 K": 1e+21}, "seebeck_coefficient_at_that_power_factor_microvolt_per_K": {"300 K": -119, "600 K": -144, "900 K": -135}, "gap_of_these_bands_eV": 6.29}, "structure": {"cell": {"a": 11.147, "b": 3.366, "c": 5.266}, "sites": [["Li", "4c", 0.0665, 0.25, 0.0962], ["Dy", "4c", 0.3597, 0.25, 0.0457], ["O", "4c", 0.0266, 0.25, 0.7421], ["O", "4c", 0.2049, 0.25, 0.3056]], "relaxed_in": "r²SCAN", "starting_structure": "a calculated one from the Materials Project"}, "ground_state": {"method": "r²SCAN", "program": "our DFT code", "energy_above_hull_meV_per_atom": 0, "magnetic_order_without_4f_moments": "none"}, "notes_on_the_results": {"notes": ["The bands are r²SCAN's, corrected by a fit to HSE06's own levels at 60 k-points. Near the edges the fit misses a point that is left out of it by about 8 meV, on average.", "The bands have a gap of 6.29 eV, against a gap of 5.31 eV in r²SCAN. The 4f electrons of Dy are held in the core. That leaves out their moments, which would scatter the carriers, and their levels, which may lie in the gap and trap them.", "Within 0.3 eV of their bottom, the conduction bands have minima at Γ (one valley), at Γ (one valley, 0.03 eV higher) and at Γ (one valley, 0.21 eV higher).", "These bands leave out spin–orbit coupling, which our DFT code can't give with the PAW files that we made to hold 4f in the core. It would change the coefficient wherever it splits or moves a band's edge. In VASP's r²SCAN, the bands have a gap of 5.30 eV with it, and a gap of 5.32 eV without.", "The highest power factor is sought among the dopings of 10¹⁷ to 10²¹ per cm³ that give the coefficient the carriers' own sign, and leave the Fermi level within 0.5 eV of the gap. At 900 K it is still rising at one of those limits.", "The remaining notes are on the crystal's structure and ground state.", "Learned potentials relaxed some other structures of this formula and put them higher, and DFT didn't calculate them, so one may still be lower."]}, "run_times": {"this_property": ["Our DFT code, r²SCAN single point with band energies, 4 runs (16 atoms, 48 k-points): from 11 s (bands at 9 k-points) to 21 s (bands at 32 k-points) on 4 vCPUs (Intel Xeon), summing to 66 s.", "Our DFT code, r²SCAN single point with band energies (16 atoms, 48 k-points, bands at 134 k-points): 7 s on 16 vCPUs (AMD EPYC).", "Gaussian-process model of a hybrid's correction to the bands, 3 runs: 1 to 3 s each on 4 vCPUs (Intel Xeon), summing to 6 s.", "Our DFT code, HSE06 single point with band energies, 2 runs (16 atoms, 24 k-points, light settings): 1.9 min (bands at 28 k-points) and 2.4 min (bands at 20 k-points) on 16 vCPUs (AMD EPYC).", "BoltzTraP2, band interpolation and Boltzmann transport (16 atoms, 16 bands, 187 irreducible k-points): 6 s on 4 vCPUs (Intel Xeon).", "BoltzTraP2, band interpolation and search for valleys (16 atoms, 16 bands, 187 irreducible k-points): 3 s on 4 vCPUs (Intel Xeon).", "Together these used 76 vCPU-minutes."]}}